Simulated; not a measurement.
{"formula": "RhTiTe4", "space_group": "C2/m", "property": "relaxed structure and formation energy", "method": {"name": "r²SCAN+rVV10", "program": "dft", "known_error": "On layered crystals in our tests, it missed measured formation enthalpies by 0.08 eV per atom and volumes by 1.9% on average. Its competing phases and elements may have used any of our builds. Put on one zero, their energies agreed within 0.13 meV per atom in nine of ten, but about one magnetic run in fifty ended in another state."}, "notes": ["A learned potential took the relaxation's first steps, and DFT finished it. No distortion of lower symmetry was looked for, except any that an order of spins or orbitals brings, so the crystal may be unstable against one.", "The values with spin–orbit coupling rest on a further run, with no atom moved. All the others leave it out.", "The hull is built from a list of measured and predicted phases of these elements, in the same method. Most of those were relaxed by a learned potential and then loosely by DFT, which in a few left the potential's cell as it was.", "In our tests the cohesive energies of 22 transition metals missed by 0.4 eV per atom on average, and a compound carries its elements' errors in proportion.", "The states at the Fermi level are averaged over about 0.1 eV.", "A label such as Te1 counts that element's sites, in the structure's order.", "The formation energy is relative to fcc Rh, ω-Ti (lower in r²SCAN+rVV10 than its usual form) and trigonal Te.", "Our list of phases has no other structure of this formula, so none was compared."], "values": {"formation_energy_eV_per_atom": -0.579, "energy_above_hull_meV_per_atom": 76, "cohesive_energy_eV_per_atom": 4.04, "band_gap_eV": 0.0, "states_at_fermi_level_per_eV_per_atom": 0.38, "unenhanced_sommerfeld_coefficient_mJ_per_K2_per_mol_of_atoms": 0.9, "density_g_per_cm3": 6.87, "volume_Å3_per_atom": 26.64, "magnetic_order": "none", "formation_energy_with_spin_orbit_eV_per_atom": -0.576, "band_gap_with_spin_orbit_eV": 0.0, "states_at_fermi_level_with_spin_orbit_per_eV_per_atom": 0.4, "dimensions_of_bonding": 2, "is_polar": false, "nearest_neighbours_Å": {"Rh–Te": 2.67, "Ti–Te": 2.73}, "neighbours": {"Rh": "6 Te (4 at 2.67 and 2 at 2.69 Å) [RhTe₆ octahedron, angles 82 to 98°]", "Ti": "6 Te (2 at 2.73 and 4 at 2.76 Å) [TiTe₆ octahedron, angles 85 to 95°]", "Te1": "1 Rh at 2.69 Å and 2 Ti at 2.76 Å", "Te2": "2 Rh at 2.67 Å and 1 Ti at 2.73 Å"}, "shortest_distances_of_other_pairs_Å": {"Rh–Ti": 3.63, "Rh–Rh": 3.77, "Ti–Ti": 3.77}, "lowest_mixture_of_other_formulas": [{"formula": "RhTe2", "space_group": "C2/m", "share_of_atoms": 0.5, "formation_energy_eV_per_atom": -0.479, "structure_is_by_analogy": true}, {"formula": "TiTe2", "space_group": "P-3m1", "share_of_atoms": 0.5, "formation_energy_eV_per_atom": -0.83, "structure_is_from": "the Materials Project"}], "energy_above_that_mixture_meV_per_atom": 76}, "structure": {"cell": {"a": 13.809, "b": 3.773, "c": 6.201, "beta": 98.44}, "sites": [["Rh", "2a", 0, 0, 0], ["Ti", "2d", 0, 0.5, 0.5], ["Te", "4i", 0.1264, 0, 0.3739], ["Te", "4i", 0.379, 0, 0.1095]], "relaxed_in": "r²SCAN+rVV10", "before_relaxation": {"source": "a calculated one from the Alexandria database", "space_group": "C2/m", "cell": {"a": 14.387, "b": 3.778, "c": 6.189, "beta": 98.5}, "sites": [["Rh", "2a", 0, 0, 0], ["Ti", "2d", 0, 0.5, 0.5], ["Te", "4i", 0.1237, 0, 0.3758], ["Te", "4i", 0.3817, 0, 0.1082]]}}, "notes_on_the_results": {"notes": ["Through its 6 Te, Rh shares edges with 2 Rh and 4 Ti. Through its 6 Te, Ti shares edges with 4 Rh and 2 Ti.", "The strongest bonds, judged by their lengths, form layers, and the shortest contact between those is Te–Te at 4.01 Å.", "The RhTe₂ in the mixture lies 24 meV per atom below a measured form, which is in space group Pa-3 (COD 4124648).", "No lower state came from starting with parallel or opposed spins."]}, "run_times": {"relaxation_and_ground_state": ["The learned potential PET-MAD, first guess at the structure, which DFT may not use (6 atoms): 16 s on 4 vCPUs (AMD EPYC).", "r²SCAN+rVV10 single point, 7 runs (6 atoms): from 8 s (240 k-points, light settings) to 16 s (200 k-points, spin-polarised, light settings) on 4 vCPUs (AMD EPYC), summing to 88 s.", "r²SCAN+rVV10 single point, 5 runs (12 atoms, spin-polarised, light settings): from 11 s to 24 s (both of those: 120 k-points) on 16 vCPUs (AMD EPYC), summing to 81 s.", "r²SCAN+rVV10 relaxation, 2 runs (6 atoms): 11 s (240 k-points, 7 steps) and 14 s (600 k-points, 5 steps) on 16 vCPUs (AMD EPYC).", "r²SCAN+rVV10 single point with band energies (6 atoms, 288 k-points, bands at 404 k-points): 9 s on 16 vCPUs (AMD EPYC).", "r²SCAN+rVV10 single point with density of states (6 atoms, 135 k-points, 1,080-point k-mesh for the density of states): 9 s on 16 vCPUs (AMD EPYC).", "r²SCAN+rVV10+SOC single point with density of states (6 atoms, 135 k-points, 1,080-point k-mesh for the density of states): 26 s on 16 vCPUs (AMD EPYC).", "Together these used 47 vCPU-minutes."]}}